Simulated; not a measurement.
{"reaction": "NbCl5 + H2 → NbHCl4 + HCl", "what": "Exchange of Cl in niobium pentachloride with H2, in the gas", "about": "Each species is calculated as one uncharged molecule in vacuum, in its lowest form found, whatever its form in a real solid, liquid or vapour. Molecules are chosen to fill series, and some have never been made.", "series": ["Exchange of Cl in MCl5 with H2, in the gas", "Exchange of X in NbX5 with H2, in the gas", "Exchange of Cl in NbCl5 with a co-reactant, in the gas"], "method": {"program": "The DFT code, in Gaussian basis sets, with all electrons and scalar relativity (X2C).", "structures": "Shapes, conformers and spins were searched with the learned potential OrbMol-v2. The lowest few of each spin were then relaxed in PBE0-D3(BJ), which also gave the harmonic vibrations. That used x2c-TZVPPall on C and H, and the energies' basis on other atoms.", "energies": "Single points on those structures, each with a search for lower electronic states, in x2c-TZVPPall (quadruple zeta from K on) with added diffuse functions, and with no counterpoise correction. Open shells are unrestricted, and so is a singlet where that lowers it. Each species has the spin that is lowest in ωB97M-V, which is the main method. ωB97M(2) is a double hybrid.", "CCSD(T)": "On restricted Hartree–Fock orbitals, in x2c-TZVPPall, plus MP2's change on going to x2c-QZVPPall with added diffuse functions. Hf to Hg instead have cc-pwCVTZ-PP and cc-pwCVQZ-PP, with core potentials. The valence is correlated, with any shells just under it, and the rest is frozen. It isn't extrapolated to a complete basis.", "thermal_terms": "An ideal gas at 1 bar, of rigid rotors with PBE0-D3(BJ)'s unscaled harmonic vibrations. The entropy of modes under about 100 cm⁻¹ is damped by Grimme's formula. Only one conformer counts, so entropies and free energies of floppy molecules are rough. All the methods share these terms, and the spin–orbit shift.", "charges_and_bond_orders": "Intrinsic charges and spin populations come from the DFT code's own form of intrinsic atomic orbitals, and bond orders are Wiberg–Mayer indices in similar orbitals.", "spin_orbit_coupling": "Its shift is that of self-consistent two-component PBE0, in a triple-zeta basis with spin–orbit core potentials on heavy atoms. A light degenerate radical has its first-order lowering instead, and a free F, Cl or Br atom has its hydride's shift plus that lowering (an atom's from the DFT code's built-in PBE atom)."}, "check_against_measurements": "This reaction counts as unchecked, as the check had too few cases like it. On 30 measured exchange enthalpies (nearly all the mean, per ligand, of replacing all of a centre's halides, methyls or hydrides with HF or water), ωB97M-V is off by a mean of 5 kJ/mol (11%), and passes the marks that were set beforehand.", "check_of_the_search": "Of 139 random reactions that were searched again, with 2.5 times the effort and other random starts, 0 of 263 species and 2 of 32 saddles came out over 4 kJ/mol lower. The largest fall in a barrier was 41 kJ/mol (13%). The reaction enthalpies moved by a mean of 0.1 kJ/mol (0.04%). That leaves out 1 whose repeat hadn't ended.", "products_less_reactants": {"enthalpy_at_298_K_kJ_per_mol": {"ωB97M-V": 86.0, "PBE0-D3(BJ)": 92.7, "r²SCAN-D4": 108.2, "ωB97M(2)": 95.5, "CCSD(T)": 88.8}, "agreement": "The 5 values agree on its sign. They span 22 kJ/mol, or 26% of ωB97M-V's.", "its_parts_kJ_per_mol": {"ωB97M-V electronic energy": 81.5, "spin–orbit shift": 0.0, "PBE0-D3(BJ) zero-point energy": 8.1, "heating to 298 K": -3.6}, "PBE0-D3(BJ)_entropy_at_298_K_J_per_mol_K": 38, "ωB97M-V_Gibbs_energy_at_1_bar_kJ_per_mol": {"298 K": 75, "500 K": 67, "700 K": 60}, "D3(BJ)_dispersion's_part_of_PBE0's_value_kJ_per_mol": 6.6}, "barrier": {"path": "One step, in the reactant's spin, in which one molecule of the co-reactant binds to the centre, and passes a hydrogen to the leaving ligand's donor atom. No other mechanism was searched, and one may be faster.", "search": "It's the lowest found in 16 tries with the learned potential OrbMol-v2, refined in PBE0-D3(BJ). It was followed downhill to both sides in PBE0-D3(BJ) too.", "check_against_measurements": "This kind of step is unchecked, as the check had no such case. A check on 9 measured activation energies (of β-hydride elimination from alkyls of B, Al and Ga, and of the decay of SiH4, Si2H6 and GeH4) missed its marks, as only 5 gave a saddle in PBE0. With ωB97M-V added for such saddles, 9 of the same cases give one, and ωB97M-V is off by a mean of 10 kJ/mol (6.3%), and most on Si2H6, whose saddle lies under its products. Its changes between like molecules are 83% off, and too few are clear for a verdict.", "from_the_separate_reactants_to_the_saddle_without_tunnelling": {"enthalpy_at_298_K_kJ_per_mol": {"ωB97M-V": 108.8, "PBE0-D3(BJ)": 96.7, "r²SCAN-D4": 101.9, "ωB97M(2)": 111.7, "CCSD(T)": 109.9}, "agreement": "The 5 values agree on its sign. They span 15 kJ/mol, or 14% of ωB97M-V's.", "its_parts_kJ_per_mol": {"ωB97M-V electronic energy": 107.3, "spin–orbit shift": 0.1, "PBE0-D3(BJ) zero-point energy": 9.5, "heating to 298 K": -8.2}, "PBE0-D3(BJ)_entropy_at_298_K_J_per_mol_K": -111, "ωB97M-V_Gibbs_energy_at_1_bar_kJ_per_mol": {"298 K": 142, "500 K": 165, "700 K": 190}, "D3(BJ)_dispersion's_part_of_PBE0's_value_kJ_per_mol": -6.0}, "saddle_in_PBE0-D3(BJ)": {"imaginary_wavenumber_cm⁻¹": 290, "breaking": [{"bond": "H–H", "length_Å": 1.062, "order": 0.3}, {"bond": "Nb–Cl", "length_Å": 2.742, "order": 0.36}], "forming": [{"bond": "Cl–H", "length_Å": 1.475, "order": 0.54}, {"bond": "Nb–H", "length_Å": 1.832, "order": 0.5}], "moving_hydrogen's_intrinsic_charge_e": 0.18, "centre's_intrinsic_charge_e": 1.2, "atoms_Å": "Nb 0.000 0.000 0.000; Cl -1.794 -1.411 -0.196; Cl -1.598 1.547 1.604; Cl 1.329 -1.340 -1.242; Cl -0.525 1.668 -1.430; Cl 1.774 0.872 1.158; H -0.292 -0.563 1.719; H -0.907 0.282 1.914"}}, "rates": {"method": "Transition-state theory for this one path, with no tunnelling or recrossing, for a free precursor molecule in 100 Pa of the co-reactant. It's capped where the step or its reverse would outrun the collisions of hard spheres 5 Å across. It's the forward rate alone, in the high-pressure limit, so a small molecule at a reactor's pressure can be far slower, and a surface far faster. The rates aren't checked against measurements, and an error of 10 kJ/mol changes one 8-fold at 300 °C. The methods share their entropies, whose error can be tenfold too, and isn't in the spread.", "200 °C": {"log10_of_the_rate_per_s": {"ωB97M-V": -7.9, "PBE0-D3(BJ)": -6.6, "r²SCAN-D4": -7.2, "ωB97M(2)": -8.2, "CCSD(T)": -8.0}, "spread_across_methods_in_powers_of_ten": 1.7, "in_ωB97M-V": {"set_by": "the saddle", "ΔH_kJ_per_mol": 106, "log10_of_the_prefactor_of_exp(−ΔH/RT)_per_s": 3.8}}, "300 °C": {"log10_of_the_rate_per_s": {"ωB97M-V": -5.8, "PBE0-D3(BJ)": -4.7, "r²SCAN-D4": -5.2, "ωB97M(2)": -6.1, "CCSD(T)": -5.9}, "spread_across_methods_in_powers_of_ten": 1.4, "in_ωB97M-V": {"set_by": "the saddle", "ΔH_kJ_per_mol": 105, "log10_of_the_prefactor_of_exp(−ΔH/RT)_per_s": 3.7}}, "400 °C": {"log10_of_the_rate_per_s": {"ωB97M-V": -4.3, "PBE0-D3(BJ)": -3.4, "r²SCAN-D4": -3.8, "ωB97M(2)": -4.5, "CCSD(T)": -4.4}, "spread_across_methods_in_powers_of_ten": 1.2, "in_ωB97M-V": {"set_by": "the saddle", "ΔH_kJ_per_mol": 104, "log10_of_the_prefactor_of_exp(−ΔH/RT)_per_s": 3.8}}}, "species": [{"species": "NbCl5", "name": "niobium pentachloride", "formula": "Cl5Nb", "spin": "singlet", "starts_relaxed": {"by the learned potential": 16, "by DFT, until clearly higher": 3}, "in_PBE0-D3(BJ)": {"bonds_to_the_centre": [{"ligand": "Cl", "count": 3, "distances_Å": {"Nb–Cl": 2.263}, "bond_order": 1.06, "relaxed_force_constant_N_per_m": 229, "ligand's_intrinsic_charge_e": -0.23}, {"ligand": "Cl", "count": 2, "distances_Å": {"Nb–Cl": 2.312}, "bond_order": 0.95, "relaxed_force_constant_N_per_m": 216, "ligand's_intrinsic_charge_e": -0.3}], "angles_degrees": {"Cl–Nb–Cl": [90, 120, 180]}, "centre's_charge_e": {"intrinsic": 1.28, "Bader": 2.43}, "dipole_moment_D": 0.0, "highest_filled_level_eV": -9.15, "orbital_gap_eV": 4.86, "zero_point_energy_kJ_per_mol": 17.7, "entropy_at_298_K_J_per_mol_K": 394, "strongest_harmonic_infrared_bands_[cm⁻¹,km/mol]": [[146, 7], [176, 6], [404, 246], [438, 264]], "atoms_Å": "Nb 0.000 0.000 0.000; Cl -1.418 -1.744 0.259; Cl -1.399 1.328 1.274; Cl 1.399 -1.327 -1.276; Cl -0.253 1.413 -1.749; Cl 1.671 0.332 1.489"}}, {"species": "H2", "name": "hydrogen", "formula": "H2", "smiles": "[H][H]", "spin": "singlet"}, {"species": "NbHCl4", "name": "tetrachlorohydridoniobium", "formula": "HCl4Nb", "spin": "singlet", "starts_relaxed": {"by the learned potential": 16, "by DFT, until clearly higher": 3}, "in_PBE0-D3(BJ)": {"bonds_to_the_centre": [{"ligand": "H", "count": 1, "distances_Å": {"Nb–H": 1.706}, "bond_order": 0.84, "relaxed_force_constant_N_per_m": 216, "ligand's_intrinsic_charge_e": -0.11}, {"ligand": "Cl", "count": 2, "distances_Å": {"Nb–Cl": 2.289}, "bond_order": 1.0, "relaxed_force_constant_N_per_m": 240, "ligand's_intrinsic_charge_e": -0.28}, {"ligand": "Cl", "count": 2, "distances_Å": {"Nb–Cl": 2.258}, "bond_order": 1.06, "relaxed_force_constant_N_per_m": 260, "ligand's_intrinsic_charge_e": -0.25}], "angles_degrees": {"Cl–Nb–Cl": [97, 121, 151], "Cl–Nb–H": [76, 120]}, "centre's_charge_e": {"intrinsic": 1.17, "Bader": 2.28}, "dipole_moment_D": 0.32, "highest_filled_level_eV": -8.58, "orbital_gap_eV": 4.79, "zero_point_energy_kJ_per_mol": 34.2, "entropy_at_298_K_J_per_mol_K": 376, "strongest_harmonic_infrared_bands_[cm⁻¹,km/mol]": [[370, 16], [402, 107], [412, 26], [420, 204], [1945, 71]], "atoms_Å": "Nb 0.000 0.000 0.000; H -0.541 0.818 -1.396; Cl -0.233 2.175 0.672; Cl -1.503 -0.894 1.427; Cl 2.214 -0.180 0.404; Cl -0.127 -1.631 -1.600"}}, {"species": "HCl", "name": "hydrogen chloride", "formula": "HCl", "smiles": "Cl", "spin": "singlet"}], "run_times": ["search over shapes, conformers and spins, with the learned potential OrbMol-v2, 4 runs (2 to 6 atoms): 9 to 20 s each on 4 vCPUs (AMD EPYC).", "PBE0-D3(BJ) relaxations and vibrations, in the DFT code, 4 runs (2 to 6 atoms): 3 to 433 s each on 4 vCPUs (AMD EPYC).", "single points in four functionals, with PBE0's charges and bond orders, in the DFT code, 5 runs (2 to 8 atoms): 8 to 92 s each on 4 vCPUs (AMD EPYC).", "PBE0 single points without and with spin–orbit coupling, in the DFT code, 5 runs (2 to 8 atoms): 3 to 13 s each on 4 vCPUs (AMD EPYC).", "CCSD(T) in a triple-zeta basis, and MP2 in a quadruple-zeta one, in the DFT code, 3 runs (6 to 8 atoms): 29 to 67 s each on 16 vCPUs (AMD EPYC).", "CCSD(T) in a triple-zeta basis, and MP2 in a quadruple-zeta one, in the DFT code, 2 runs (2 atoms): 3 s each on 4 vCPUs (AMD EPYC).", "search for the saddle point, with the learned potential OrbMol-v2 (8 atoms): 67 s on 4 vCPUs (AMD EPYC).", "PBE0-D3(BJ) saddle search and vibrations, in the DFT code (8 atoms): 568 s on 4 vCPUs (AMD EPYC)."]}